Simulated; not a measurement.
{"formula": "LaYCo2Ge4", "space_group": "Amm2", "property": "orbital make-up of the electronic states", "method": {"name": "r²SCAN, with Löwdin's projections of the states", "program": "our DFT code", "known_error": "In our tests on 61 crystals, our DFT code and VASP agreed within 0.05 eV on a centre and 1 point on a share nine times in ten, but another choice of orbitals often changes a share by 10 to 60% of itself, and typically moves a centre by 0.1 eV, or by 0.3 for an early metal's d and 0.7 for a metal's p."}, "notes": ["Our DFT code projects the states on free atoms' orbitals, made orthogonal by Löwdin's method, and our own script averages over energy, so counts and shares are approximate.", "A shell's centre is the mean energy of the middle 80% of its filled states, over all its element's atoms, and its marks are the means around their 10% and 90% points. Its count includes its share of the bonds, so a formally empty shell has one too.", "Energies are from the Fermi level, and states are counted down to −12 eV, or −17 for La 5d, Y 4d, Ge 4s and Ge 4p. A shell may have gaps between its marks, so its centre is a mean and needn't be a level. Weight in a distant band can pull a mark far out, and the centre too.", "Densities of states are of both spins, and are converged to about 5%, except beside narrow peaks and in dips. Those at the Fermi level are averaged over about 0.1 eV, so beside a steep edge they take in its tail.", "The rest of the states lies in shells that aren't named, such as most elements' outer s, or in no orbital, as between the atoms. Most metals' empty p shells aren't projected on, so their neighbours' counts and shares take in part of that weight.", "The d shells of La and Y are wide enough to take in part of the neighbours' states, so their weight in the filled states and at the Fermi level can be too high.", "The f shell of La is empty in the free atom, so its count is mixed in from other states, and its weight in the filled states and at the Fermi level depends much on the projection.", "The remaining notes are on the crystal's structure and ground state.", "r²SCAN puts the magnetic metals Cr, Fe and Co too low in energy beside many of their compounds, so one that has been made can seem unstable, most of all where that element is among its competing phases."], "caution": "The crystal's structure or ground state is in some doubt; see the notes after the results.", "values": {"filled_shells": {"La 5d": {"electrons_per_atom": 2.3, "centre_eV": -2.78, "lower_mark_eV": -8.7, "upper_mark_eV": -0.5}, "La 4f": {"electrons_per_atom": 0.2, "centre_eV": -1.68, "lower_mark_eV": -5.4, "upper_mark_eV": -0.3}, "Y 4d": {"electrons_per_atom": 2.1, "centre_eV": -2.64, "lower_mark_eV": -8.5, "upper_mark_eV": -0.4}, "Co 3d": {"electrons_per_atom": 8.0, "centre_eV": -1.62, "lower_mark_eV": -3.4, "upper_mark_eV": -0.6}, "Ge 4s": {"electrons_per_atom": 1.4, "centre_eV": -8.91, "lower_mark_eV": -10.9, "upper_mark_eV": -4.7}, "Ge 4p": {"electrons_per_atom": 2.9, "centre_eV": -3.23, "lower_mark_eV": -7.3, "upper_mark_eV": -0.9}}, "states_at_the_fermi_level_per_eV_per_atom": 0.42, "mean_states_per_eV_per_atom_in_ranges_from_the_fermi_level": {"−1.5 to 0 eV": 1.06, "−0.3 to 0 eV": 0.53, "0 to 0.3 eV": 0.36, "0 to 1.5 eV": 0.37}, "shares_at_the_fermi_level_percent": {"Co 3d": 41, "Ge 4p": 24, "Y 4d": 12, "La 5d": 11, "Ge 4s": 4, "La 4f": 2, "the rest": 5}, "states_at_the_fermi_level_per_eV_per_atom_of_its_element": {"La 5d": 0.39, "La 4f": 0.072, "Y 4d": 0.41, "Co 3d": 0.69, "Ge 4s": 0.031, "Ge 4p": 0.2}}, "structure": {"cell": {"a": 4.171, "b": 4.222, "c": 16.751}, "sites": [["La", "2a", 0, 0, 0], ["Y", "2b", 0.5, 0, 0.22], ["Co", "2a", 0, 0, 0.7908], ["Co", "2b", 0.5, 0, 0.4295], ["Ge", "2a", 0, 0, 0.3565], ["Ge", "2a", 0, 0, 0.6572], ["Ge", "2b", 0.5, 0, 0.5687], ["Ge", "2b", 0.5, 0, 0.856]], "relaxed_in": "r²SCAN", "starting_structure": "a calculated one from the Open Quantum Materials Database"}, "ground_state": {"method": "r²SCAN", "program": "our DFT code", "energy_above_hull_meV_per_atom": 12, "magnetic_order": "antiferromagnetic"}, "notes_on_the_results": {"notes": ["Within 1.5 eV of the Fermi level the density of states, per eV and atom and averaged over about 0.1 eV, is highest (1.49) at −1.45 eV. It stays above half of that from −1.93 to −0.33 eV, which reaches beyond those 1.5 eV. Within 1.5 eV of the Fermi level it is lowest (0.30) at +1.35 eV.", "The remaining notes are on the crystal's structure and ground state.", "Only some starts reach its moments, and DFT often gives such a metal moments that the real one lacks, so this one's may not be real."]}, "run_times": {"this_property": ["Our DFT code, r²SCAN single point with density of states (16 atoms, 180 k-points, 968-point k-mesh for the density of states, spin-polarised): 3.5 min on 16 vCPUs (AMD EPYC)."]}}